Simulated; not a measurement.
{"formula": "Rb2LaPuSe4", "space_group": "P2/m", "property": "orbital make-up of the electronic states", "method": {"name": "r²SCAN+rVV10, with Löwdin's projections of the states", "program": "our DFT code", "known_error": "In our tests on 61 crystals, our DFT code and VASP agreed within 0.05 eV on a centre and 1 point on a share nine times in ten, but another choice of orbitals often changes a share by 10 to 60% of itself, and typically moves a centre by 0.1 eV, or by 0.3 for an early metal's d and 0.7 for a metal's p."}, "notes": ["Our DFT code projects the states on free atoms' orbitals, made orthogonal by Löwdin's method, and our own script averages over energy, so counts and shares are approximate.", "A shell's centre is the mean energy of the middle 80% of its filled states, over all its element's atoms, and its marks are the means around their 10% and 90% points. Its count includes its share of the bonds, so a formally empty shell has one too.", "Energies are from the valence-band top, and states are counted down to −12 eV, or −17 for Rb 4p, La 5d, Pu 6d and Se 4p. A shell may have gaps between its marks, so its centre is a mean and needn't be a level. Weight in a distant band can pull a mark far out, and the centre too.", "In reality the 5f states of Pu are much changed by spin–orbit coupling and by correlation, which are left out, so their figures are only a rough guide.", "The shares of the highest filled and the lowest empty state are means over any states that are degenerate with them. Those within 0.3 eV can differ, since a flatter band nearby can outweigh that state.", "The rest of the states lies in shells that aren't named, such as most elements' outer s, or in no orbital, as between the atoms. Most metals' empty p shells aren't projected on, so their neighbours' counts and shares take in part of that weight.", "The d shells of La and Pu are wide enough to take in part of the neighbours' states, so their weight in the filled states can be too high.", "The f shell of La is empty in the free atom, so its count is mixed in from other states, and its weight in the filled states depends much on the projection.", "These states are calculated without spin–orbit coupling, which would split Rb 4p and Se 4p.", "The remaining notes are on the crystal's structure and ground state.", "A partly filled 5f shell has several states in r²SCAN, and a calculation can end in one that is up to 0.1 eV per atom above the lowest, with another gap and another ranking of the magnetic orders.", "r²SCAN puts the filled 5f levels of plutonium too high and the empty ones too low, so the real gap may be much wider than r²SCAN's.", "With spin–orbit coupling a gap in r²SCAN+rVV10 is usually too narrow, so it needn't be nearer the real one than the gap without.", "r²SCAN+rVV10 can choose the wrong magnetic order, or give one to a crystal that really has none."], "caution": "The crystal's structure or ground state is in some doubt; see the notes after the results.", "values": {"filled_shells": {"Rb 4p": {"electrons_per_atom": 6.0, "centre_eV": -11.21, "lower_mark_eV": -11.7, "upper_mark_eV": -11.0}, "La 5d": {"electrons_per_atom": 1.7, "centre_eV": null, "lower_mark_eV": null, "upper_mark_eV": -1.8}, "La 4f": {"electrons_per_atom": 0.2, "centre_eV": -1.68, "lower_mark_eV": -2.6, "upper_mark_eV": -1.0}, "Pu 6d": {"electrons_per_atom": 2.0, "centre_eV": null, "lower_mark_eV": null, "upper_mark_eV": -2.0}, "Pu 5f": {"electrons_per_atom": 5.3, "centre_eV": -0.65, "lower_mark_eV": -1.9, "upper_mark_eV": -0.1}, "Se 4p": {"electrons_per_atom": 4.8, "centre_eV": -2.2, "lower_mark_eV": -3.2, "upper_mark_eV": -1.4}}, "shares_within_0.3_eV_of_the_valence_band_top_percent": {"Pu 5f": 92, "Se 4p": 6, "La 5d": 1, "the rest": 1}, "shares_within_0.3_eV_of_the_conduction_band_bottom_percent": {"Pu 5f": 88, "Se 4p": 6, "Pu 6d": 2, "La 5d": 2, "La 4f": 1, "the rest": 2}, "shares_of_the_highest_filled_state_percent": {"Pu 5f": 67, "Se 4p": 29, "La 4f": 2, "the rest": 1}, "shares_of_the_lowest_empty_state_percent": {"Pu 5f": 93, "La 5d": 5, "Se 4p": 1, "the rest": 1}, "other_spins_edge_below_the_valence_band_top_eV": 1.14, "other_spins_edge_above_the_conduction_band_bottom_eV": 0.81, "top_and_bottom_have_opposite_spins": false}, "structure": {"cell": {"a": 7.609, "b": 4.374, "c": 8.263, "beta": 107.9}, "sites": [["Rb", "1a", 0, 0, 0], ["Rb", "1e", 0.5, 0.5, 0], ["La", "1f", 0, 0.5, 0.5], ["Pu", "1g", 0.5, 0, 0.5], ["Se", "2m", 0.2403, 0, 0.704], ["Se", "2n", 0.2724, 0.5, 0.2998]], "relaxed_in": "r²SCAN+rVV10", "starting_structure": "a calculated one from the Alexandria database"}, "ground_state": {"method": "r²SCAN+rVV10", "program": "our DFT code", "energy_above_hull_meV_per_atom": 0, "magnetic_order": "ferromagnetic", "kind_of_order_is_decided_in_this_method": false}, "notes_on_the_results": {"notes": ["Part of La 5d lies far down, among the s bands, which pull its lower mark down to −11.0 eV, and can pull its centre too, which comes out at −3.23 eV, so neither is given as a value.", "Part of Pu 6d lies far down, among the s bands, which pull its lower mark down to −12.4 eV, and can pull its centre too, which comes out at −4.19 eV, so neither is given as a value.", "The highest energy at which Rb 4p holds most of the states is −10.77 eV, and the next band begins 6.85 eV above that.", "The remaining notes are on the crystal's structure and ground state.", "The ground state's moments on plutonium are the spins alone, without the orbital moments that spin–orbit coupling brings. The real moments on plutonium, and their order, may be quite different, or they may vanish.", "The magnetic order is undecided, since the lowest states are too close to rank with confidence."]}, "run_times": {"this_property": ["Our DFT code, r²SCAN+rVV10 single point with density of states (8 atoms, 112 k-points, 728-point k-mesh for the density of states, spin-polarised): 41 s on 16 vCPUs (AMD EPYC)."]}}